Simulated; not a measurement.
{"formula": "KIn2CrCl6", "space_group": "P2_1/c", "property": "band gap", "method": {"name": "HSE06, without phonons or spin–orbit coupling", "program": "dft", "known_error": "In our tests on 44 magnetic insulators of 3d metals, HSE06 missed the measured gap, mostly an edge of absorption, by 0.7 eV on average, and was usually too wide."}, "notes": ["The least direct gap is taken within one spin.", "HSE06's band edges were sought on its k-mesh, at points where the ground state's bands lie at or near their edges, and where its own levels pointed to a narrower gap. So a place that symmetry doesn't fix is usually taken from those bands, and is only rough.", "HSE06 with spin–orbit coupling isn't set up here for magnets.", "Spin–orbit coupling, which is left out, may change this gap.", "Coordinates of k are in the reciprocal axes of the conventional cell.", "The remaining notes are on the crystal's structure and ground state.", "r²SCAN+U+rVV10 can choose the wrong magnetic order, or give one to a crystal that really has none."], "structure": {"cell": {"a": 6.607, "b": 8.107, "c": 11.698, "beta": 119.75}, "sites": [["K", "2a", 0, 0, 0], ["In", "4e", 0.198, 0.073, 0.7389], ["Cr", "2d", 0.5, 0, 0.5], ["Cl", "4e", 0.1764, 0.1501, 0.4802], ["Cl", "4e", 0.2771, 0.7447, 0.9315], ["Cl", "4e", 0.3883, 0.0637, 0.2794]], "relaxed_in": "r²SCAN+U+rVV10 (U = 1 eV on Cr)", "starting_structure": "a calculated one from the Alexandria database"}, "values": {"band_gap_eV": 2.33, "gap_type": "indirect", "valence_top_at": "near k = (0.28, 0.24, −0.19)", "conduction_bottom_at": "Γ", "least_direct_gap_eV": 2.43, "least_direct_gap_at": "near k = (0.25, 0.2, −0.18)", "band_gap_with_spin_orbit_eV": null, "sizes_of_the_largest_moments_within_atomic_spheres_μB": {"Cr": 2.76}}, "ground_state": {"method": "r²SCAN+U+rVV10", "program": "dft", "energy_above_hull_meV_per_atom": 52, "band_gap_eV": 1.53, "magnetic_order": "ferromagnetic"}, "notes_on_the_results": {"notes": ["Both edges belong to the majority spin."]}, "run_times": {"this_property": ["HSE06 single point with band energies (20 atoms, 18 k-points, bands at 9 k-points, spin-polarised): 1.8 min on 16 vCPUs (Intel Xeon)."]}}